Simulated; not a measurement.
{"formula": "Na2BeSnF6", "space_group": "P1", "property": "band gap", "method": {"name": "HSE06, without phonons or spin–orbit coupling, but for the values that name the coupling", "program": "dft"}, "notes": ["The change that spin–orbit coupling makes to the gap is from HSE06 made self-consistent with it.", "Coordinates of k are in the reciprocal axes of the conventional cell."], "structure": {"cell": {"a": 5.002, "b": 5.952, "c": 5.976, "alpha": 111.74, "beta": 112.7, "gamma": 102.18}, "sites": [["Na", "1a", 0, 0, 0], ["Na", "1a", 0.1722, 0.6499, 0.4528], ["Be", "1a", 0.6286, 0.9771, 0.2439], ["Sn", "1a", 0.4973, 0.3481, 0.8115], ["F", "1a", 0.379, 0.8885, 0.9385], ["F", "1a", 0.4547, 1.0014, 0.4131], ["F", "1a", 0.6195, 0.584, 0.6573], ["F", "1a", 0.765, 0.7591, 0.2305], ["F", "1a", 0.9118, 0.232, 0.3588], ["F", "1a", 0.9569, 0.3721, 0.981]], "relaxed_in": "r²SCAN", "starting_structure": "a calculated one from the Alexandria database"}, "values": {"band_gap_eV": 5.62, "gap_type": "indirect", "valence_top_at": "zone-boundary point k = (0.5, 0.5, −0.5)", "conduction_bottom_at": "zone-boundary point k = (0, 0.5, 0)", "least_direct_gap_eV": 6.06, "least_direct_gap_at": "zone-boundary point k = (0.5, −0.5, 0)", "band_gap_with_spin_orbit_eV": 5.6, "least_direct_gap_with_spin_orbit_eV": 6.02}, "ground_state": {"method": "r²SCAN", "program": "dft", "energy_above_hull_meV_per_atom": 49, "band_gap_eV": 4.88, "band_gap_with_spin_orbit_eV": 4.85, "magnetic_order": "none"}, "notes_on_the_results": {"on_the_method": {"known_error": "In our tests on ten ionic halides to which it gave 4 to 6 eV, HSE06 was 1.1 to 2.6 eV narrower than the measured band gap."}}, "run_times": {"this_property": ["HSE06 single point with band energies, 2 runs (10 atoms): 6 s (36 k-points, bands at 3 k-points) and 13 s (48 k-points, bands at 5 k-points) on 16 vCPUs (Intel Xeon).", "HSE06+SOC single point with band energies (10 atoms, 36 k-points, bands at 3 k-points): 1.9 min on 16 vCPUs (Intel Xeon).", "Together these used 35 vCPU-minutes."]}}